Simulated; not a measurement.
{"formula": "Y5Pd2Sb", "space_group": "I4/mcm", "property": "Mössbauer parameters", "of": {"nucleus": "121Sb"}, "method": {"name": "r²SCAN", "program": "dft", "known_error": "In our tests its isomer shifts missed 16 measured ones by 0.5 mm/s on average, and its quadrupole couplings missed 83 measured ones of various elements, three of them Sb's, by 10% in the median."}, "notes": ["The parameters are for atoms at rest. Velocities are for the γ ray of 37.13 keV. The coupling is eQVzz, for the ground level's tabulated quadrupole moment Q of −543 mb (Stone, IAEA, INDC(NDS)-0833, 2021).", "The isomer shift is against InSb, from the density at the nucleus by a straight line that is fitted to the measured shifts of 16 sites. In our tests that line put InSb itself at +0.47 mm/s, and not at zero. How well it ranks similar crystals hasn't been tested.", "Spin–orbit coupling is left out, which can move the gradients at and beside Sb. In our tests it moved some heavy elements' by next to nothing, and Bi's in Bi₂Se₃ by over half."], "values": {"sites": {"Sb": {"isomer_shift_mm_per_s": 1.76, "quadrupole_coupling_mm_per_s": -1.08, "Vzz_1e21_V_per_m2": 2.46, "asymmetry": 0, "Vzz_axis": "along c (towards a neighbouring Y)"}}}, "structure": {"cell": {"a": 7.767, "c": 13.651}, "sites": [["Y", "4c", 0, 0, 0], ["Y", "16l", 0.1558, 0.6558, 0.1425], ["Pd", "8h", 0.3635, 0.8635, 0], ["Sb", "4a", 0, 0, 0.25]], "relaxed_in": "r²SCAN", "starting_structure": "a calculated one from the Materials Project"}, "ground_state": {"method": "r²SCAN", "program": "dft", "energy_above_hull_meV_per_atom": 4, "magnetic_order": "none"}, "notes_on_the_results": {"notes": ["By Löwdin's projections, Sb's valence shell holds 1.51 s and 3.95 p electrons, of which the p orbital along the axis of Vzz holds 1.31 electrons, and the two across it 1.32 each on average. These counts move charge from anions to cations, so they compare only between sites with like neighbours, and to about 0.03 electron. In our tests an imbalance of under 0.2 electron followed the gradient poorly. In a few test crystals an s electron was worth about −19 mm/s of shift, and a p electron +1."]}, "run_times": {"this_property": ["r²SCAN single point with electric field gradients, 2 runs (16 atoms): 10 s (245 k-points) and 19 s (432 k-points) on 16 vCPUs (AMD EPYC).", "r²SCAN single point (16 atoms, 245 k-points): 13 s on 16 vCPUs (AMD EPYC).", "Together these used 11 vCPU-minutes."]}}